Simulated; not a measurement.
{"formula": "K2Cd(N3)4", "space_group": "C2/m", "property": "electric field gradients and quadrupole couplings", "method": {"name": "r²SCAN", "program": "dft", "known_error": "In our tests on 74 crystals, 83 quadrupole couplings of various elements lay typically 10% from the measured ones, and within 25% four times in five, though small ones can be far off."}, "notes": ["The gradients are for atoms at rest. Vzz is the tensor's principal value of largest size. A coupling is the size of eQVzz/h, for the isotope's tabulated quadrupole moment Q (Stone, IAEA, INDC(NDS)-0833, 2021). A site's number counts its element's sites in the structure's order.", "The remaining notes are on the crystal's structure and ground state.", "r²SCAN makes azides too stable beside N₂. So an azide can seem stable though the real one would release energy by giving off N₂.", "The gap in r²SCAN is typically 20 to 30% too narrow, by our tests."], "caution": "Some of these results are doubtful; see the notes after them.", "structure": {"cell": {"a": 14.357, "b": 3.804, "c": 8.775, "beta": 93.16}, "sites": [["K", "4i", 0.346, 0, 0.3263], ["Cd", "2a", 0, 0, 0], ["N", "4i", 0.0022, 0, 0.7345], ["N", "4i", 0.0676, 0, 0.3447], ["N", "4i", 0.1347, 0, 0.4255], ["N", "4i", 0.2541, 0, 0.851], ["N", "4i", 0.3256, 0, 0.9178], ["N", "4i", 0.3987, 0, 0.9894]], "relaxed_in": "r²SCAN", "starting_structure": "a calculated one from the Materials Project"}, "values": {"sites": {"K": {"Vzz_1e21_V_per_m2": 0.69, "asymmetry": 0.13, "isotope": "39K", "quadrupole_coupling_size_MHz": 1.01, "highest_NQR_line_MHz": 0.506}, "Cd": {"Vzz_1e21_V_per_m2": 6.77, "asymmetry": 0.19}, "N1": {"Vzz_1e21_V_per_m2": 5.59, "asymmetry": 0.19, "Vzz_axis": "towards a neighbouring N", "isotope": "14N", "quadrupole_coupling_size_MHz": 2.76, "highest_NQR_line_MHz": 2.2}, "N2": {"Vzz_1e21_V_per_m2": -1.32, "asymmetry": 0.24, "Vzz_axis": "towards a neighbouring N", "isotope": "14N", "quadrupole_coupling_size_MHz": 0.654, "highest_NQR_line_MHz": 0.53}, "N3": {"Vzz_1e21_V_per_m2": 3.19, "asymmetry": 0.49, "Vzz_axis": "towards a neighbouring N", "isotope": "14N", "quadrupole_coupling_size_MHz": 1.57, "highest_NQR_line_MHz": 1.38}, "N4": {"Vzz_1e21_V_per_m2": -2.23, "asymmetry": 0.97, "Vzz_axis": "at 87° to its shortest bond (to N)", "isotope": "14N", "quadrupole_coupling_size_MHz": 1.1, "highest_NQR_line_MHz": 1.09}, "N5": {"Vzz_1e21_V_per_m2": -1.24, "asymmetry": 0.46, "Vzz_axis": "towards a neighbouring N", "isotope": "14N", "quadrupole_coupling_size_MHz": 0.612, "highest_NQR_line_MHz": 0.529}, "N6": {"Vzz_1e21_V_per_m2": 6.04, "asymmetry": 0.37, "Vzz_axis": "towards a neighbouring N", "isotope": "14N", "quadrupole_coupling_size_MHz": 2.98, "highest_NQR_line_MHz": 2.51}}}, "ground_state": {"method": "r²SCAN", "program": "dft", "energy_above_hull_meV_per_atom": 208, "magnetic_order": "none"}, "notes_on_the_results": {"notes": ["By Löwdin's projections, N1's p orbital along the axis of Vzz holds 1.19 electrons, and the two across it 1.41 each on average; N3's p orbital along the axis of Vzz holds 1.21 electrons, and the two across it 1.31 each on average; N6's p orbital along the axis of Vzz holds 1.18 electrons, and the two across it 1.43 each on average. These counts move charge from anions to cations, so they compare only between sites with like neighbours, and to about 0.03 electron. In our tests such counts followed large changes of a gradient, but not always those of about 10%.", "Where the asymmetry is near 1, Vzz's sign and axis say little."]}, "run_times": {"this_property": ["r²SCAN single point with electric field gradients (15 atoms, 200 k-points): 6 s on 16 vCPUs (AMD EPYC).", "r²SCAN single point (15 atoms, 200 k-points): 8 s on 16 vCPUs (AMD EPYC).", "Together these used 3.7 vCPU-minutes."]}}